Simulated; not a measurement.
{"formula": "Y4Ru3Ga", "space_group": "P4/mmm", "property": "Bader charges", "method": {"name": "r²SCAN, with Bader's analysis of the density", "program": "our DFT code", "known_error": "In our tests on over 100 crystals, our DFT code's and VASP's mean charges of an element differed by 0.01 e in the median, and by about 0.3 e at most, in perchlorates, where our DFT code's match a calculation with all the electrons."}, "notes": ["Sites are numbered by element in the order of the structure's list, and are given only where an element's atoms differ by 0.05 e or more.", "A Bader charge is not an oxidation state: in a salt it's usually smaller, and in an alloy it also counts how the atoms share the space.", "Our own script averages the atoms' charges, and gives any maximum of the density on a bond between two like atoms of a non-metal or metalloid to those atoms.", "Electrons between the atoms, as in an electride, count as an atom's unless the density has a maximum there."], "values": {"mean_charges_e": {"Y": 1.52, "Ru": -1.66, "Ga": -1.1}, "charges_of_unlike_sites_e": {"Ru1": -1.6, "Ru2": -1.65, "Ru3": -1.72}, "mean_basin_volumes_Å3": {"Y": 14.9, "Ru": 26.3, "Ga": 24.0}}, "structure": {"cell": {"a": 4.844, "c": 6.93}, "sites": [["Y", "4i", 0, 0.5, 0.241], ["Ru", "1a", 0, 0, 0], ["Ru", "1b", 0, 0, 0.5], ["Ru", "1c", 0.5, 0.5, 0], ["Ga", "1d", 0.5, 0.5, 0.5]], "relaxed_in": "r²SCAN", "starting_structure": "a calculated one from the Alexandria database"}, "ground_state": {"method": "r²SCAN", "program": "our DFT code", "energy_above_hull_meV_per_atom": 46, "magnetic_order": "none"}, "run_times": {"this_property": ["Our DFT code, r²SCAN single point with Bader charges (8 atoms, 500 k-points): 19 s on 4 vCPUs (AMD EPYC)."]}}